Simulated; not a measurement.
{"formula": "AgBi3O6", "space_group": "P2_1/c", "property": "refractive index and optical absorption", "method": {"name": "r²SCAN by independent particles, moved to HSE06's gap, without excitons, local fields, phonons or spin–orbit coupling", "program": "dft", "known_error": "In our tests on 54 crystals with direct gaps over 1.2 eV, it missed the refractive index measured below the gap by 3% on average, while Abbe numbers were about a quarter too high, and absorption near the edge was often only half the measured."}, "notes": ["If p, d or f levels of Bi form a band edge, spin–orbit coupling mixes them, which can brighten a weak or forbidden transition, though not one that parity forbids, and can shrink the spread between polarisations.", "The onsets share the error of HSE06's gap. In our tests on 80 compounds of Cu or Ag, HSE06 missed the measured gap by 0.35 eV on average, and was usually too narrow.", "Coordinates of k are in the reciprocal axes of the conventional cell.", "The remaining notes are on the crystal's structure and ground state.", "r²SCAN puts Cu's and Ag's filled d levels too high, so such a compound's gap is typically 0.8 to 1.5 eV too narrow, and can close."], "caution": "Some of these results are doubtful; see the notes after them.", "values": {"refractive_index_at_long_wavelengths": 2.5, "electronic_permittivity": 6.26, "refractive_index_at_589_nm": 2.83, "refractive_index_at_589_nm_by_polarisation": {"perpendicular to the bc plane": 2.74, "along c": 2.8, "along b": 2.93}, "birefringence_at_long_wavelengths": 0.086, "birefringence_at_589_nm": 0.183, "abbe_number": null, "onset_of_direct_absorption_at_1_per_μm_eV": 2.32, "onset_above_band_gap_eV": 0.08, "onset_of_direct_absorption_at_10_per_μm_eV": 2.51, "direct_absorption_at_589_nm_per_μm": 0, "efficiency_of_an_ideal_solar_cell_0.5_μm_thick_by_direct_absorption_percent": 15.3}, "structure": {"cell": {"a": 5.797, "b": 6.406, "c": 9.644, "beta": 124.09}, "sites": [["Ag", "2a", 0, 0, 0], ["Bi", "2d", 0.5, 0, 0.5], ["Bi", "4e", 0.2383, 0.0408, 0.7496], ["O", "4e", 0.1276, 0.1438, 0.4477], ["O", "4e", 0.3039, 0.7054, 0.4279], ["O", "4e", 0.4165, 0.0681, 0.259]], "relaxed_in": "r²SCAN", "starting_structure": "a calculated one from the Alexandria database"}, "ground_state": {"method": "r²SCAN", "program": "dft", "energy_above_hull_meV_per_atom": 38, "magnetic_order": "none"}, "notes_on_the_results": {"notes": ["Every transition is moved up by 0.97 eV, which makes the least direct gap 2.31 eV, as in HSE06. The band gap in HSE06 is 2.24 eV, and without phonons nothing is absorbed between the two.", "The transition across r²SCAN's least direct gap, at a point near k = (0, 0.23, 0), is weak: its Kane energy 2|p|²/m is 0.12 eV, as a mean over polarisations. No transition at that point up to 3.0 eV higher has a mean Kane energy of 1 eV.", "Some polarisation reaches 1 per μm at 2.31 eV, and at 2.43 eV all of them do, a spread of 0.12 eV. The first polarisation lies along b and the last at 7° from a, 90° apart.", "Up to 9 eV, the mean ε₂, smoothed by 0.1 eV, has peaks of 5.4 at 3.1 eV and 8.3 at 7.6 eV.", "The mean index rises by 0.5284 from 656 to 486 nm, for an Abbe number of 3.5, which doesn't count, since the crystal absorbs at or near those wavelengths.", "Sunlight (AM1.5G) offers 10.0 mA/cm² above the band gap of 2.24 eV, of which a film 500 nm thick on a mirror, with no reflection at its front, absorbs 8.6 by direct transitions. With only the radiative loss of a perfect absorber with that gap, a film's efficiency would be 15.3%.", "Spin–orbit coupling, which is left out, narrows the least direct gap by 0.07 eV, and may move the onsets by as much."]}, "run_times": {"this_property": ["HSE06 single point with band energies (20 atoms, 60 k-points, bands at 10 k-points): 42 s on 16 vCPUs (AMD EPYC).", "r²SCAN single point with independent-particle optics (20 atoms, 60 k-points, 163 bands, k·p interpolation between the k-points): 57 s on 4 vCPUs (AMD EPYC).", "r²SCAN single point with independent-particle optics (20 atoms, 60 k-points, 1 k-point for the optics, 27 empty bands): 18 s on 4 vCPUs (AMD EPYC).", "Together these used 16 vCPU-minutes."]}}